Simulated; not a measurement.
{"formula": "Er2CuGe6", "space_group": "Amm2", "property": "orbital make-up of the electronic states", "method": {"name": "r²SCAN, with Löwdin's projections of the states", "program": "our DFT code", "known_error": "In our tests on 61 crystals, our DFT code and VASP agreed within 0.05 eV on a centre and 1 point on a share nine times in ten, but another choice of orbitals often changes a share by 10 to 60% of itself, and typically moves a centre by 0.1 eV, or by 0.3 for an early metal's d and 0.7 for a metal's p."}, "notes": ["Our DFT code projects the states on free atoms' orbitals, made orthogonal by Löwdin's method, and our own script averages over energy, so counts and shares are approximate.", "A shell's centre is the mean energy of the middle 80% of its filled states, over all its element's atoms, and its marks are the means around their 10% and 90% points. Its count includes its share of the bonds, so a formally empty shell has one too.", "Energies are from the Fermi level, and states are counted down to −12 eV, or −17 for Er 5d, Ge 4s and Ge 4p. A shell may have gaps between its marks, so its centre is a mean and needn't be a level. Weight in a distant band can pull a mark far out, and the centre too.", "Densities of states are of both spins, and are converged to about 5%, except beside narrow peaks and in dips. Those at the Fermi level are averaged over about 0.1 eV, so beside a steep edge they take in its tail.", "The rest of the states lies in shells that aren't named, such as most elements' outer s, or in no orbital, as between the atoms. Most metals' empty p shells aren't projected on, so their neighbours' counts and shares take in part of that weight.", "The d shell of Er is wide enough to take in part of the neighbours' states, so its weight in the filled states and at the Fermi level can be too high.", "The remaining notes are on the crystal's structure and ground state.", "Er is calculated as trivalent, with its 4f electrons held in the core, so their moment and levels are left out. Its PAW file is pslibrary's, regenerated with an added f projector that was set by agreement with VASP."], "structure": {"cell": {"a": 4.056, "b": 3.985, "c": 21.166}, "sites": [["Er", "2a", 0, 0, 0], ["Er", "2a", 0, 0, 0.3351], ["Cu", "2b", 0.5, 0, 0.5557], ["Ge", "2a", 0, 0, 0.6158], ["Ge", "2a", 0, 0, 0.7321], ["Ge", "2b", 0.5, 0, 0.1165], ["Ge", "2b", 0.5, 0, 0.2332], ["Ge", "2b", 0.5, 0, 0.4473], ["Ge", "2b", 0.5, 0, 0.8752]], "relaxed_in": "r²SCAN", "starting_structure": "a calculated one from the Materials Project"}, "values": {"filled_shells": {"Er 5d": {"electrons_per_atom": 2.3, "centre_eV": -3.09, "lower_mark_eV": -8.9, "upper_mark_eV": -0.6}, "Cu 3d": {"electrons_per_atom": 9.7, "centre_eV": -4.51, "lower_mark_eV": -5.5, "upper_mark_eV": -3.1}, "Ge 4s": {"electrons_per_atom": 1.4, "centre_eV": -8.91, "lower_mark_eV": -11.8, "upper_mark_eV": -3.8}, "Ge 4p": {"electrons_per_atom": 2.7, "centre_eV": -3.66, "lower_mark_eV": -8.7, "upper_mark_eV": -1.1}}, "states_at_the_fermi_level_per_eV_per_atom": 0.21, "mean_states_per_eV_per_atom_in_ranges_from_the_fermi_level": {"−1.5 to 0 eV": 0.31, "−0.3 to 0 eV": 0.24, "0 to 0.3 eV": 0.2, "0 to 1.5 eV": 0.33}, "shares_at_the_fermi_level_percent": {"Ge 4p": 54, "Er 5d": 30, "Ge 4s": 8, "Cu 3d": 4, "the rest": 4}, "states_at_the_fermi_level_per_eV_per_atom_of_its_element": {"Er 5d": 0.29, "Cu 3d": 0.067, "Ge 4s": 0.025, "Ge 4p": 0.17}}, "ground_state": {"method": "r²SCAN", "program": "our DFT code", "energy_above_hull_meV_per_atom": 69, "magnetic_order_without_4f_moments": "none"}, "notes_on_the_results": {"notes": ["Within 1.5 eV of the Fermi level the density of states, per eV and atom and averaged over about 0.1 eV, is highest (0.49) at the lower end of that range. Within 1.5 eV of the Fermi level it is lowest (0.19) at +0.10 eV."]}, "run_times": {"this_property": ["Our DFT code, r²SCAN single point with density of states (9 atoms, 9×9×9 k-mesh, 4,624-point k-mesh for the density of states): 1.9 min on 16 vCPUs (AMD EPYC)."]}}